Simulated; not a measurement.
{"formula": "C26H24N6O4", "space_group": "P-1", "property": "electric field gradients and quadrupole couplings", "method": {"name": "r²SCAN+rVV10", "program": "dft", "known_error": "In our tests on 74 crystals, 83 quadrupole couplings of various elements lay typically 10% from the measured ones, and within 25% four times in five, though small ones can be far off."}, "notes": ["The gradients are for atoms at rest. Vzz is the tensor's principal value of largest size. A coupling is the size of eQVzz/h, for the isotope's tabulated quadrupole moment Q (Stone, IAEA, INDC(NDS)-0833, 2021). A site's number counts its element's sites in the structure's order.", "Our tests had no ²H, and no ¹⁴N in a molecule. Where water or a CH₃, NH₃ or NH₄ group turns, a measured coupling is an average, and can be far smaller.", "The remaining notes are on the crystal's structure and ground state.", "In a crystal of molecules, the gap in r²SCAN+rVV10 was typically 35 to 45% narrower than by G₀W₀ in our tests."], "structure": {"cell": {"a": 6.292, "b": 6.92, "c": 13.872, "alpha": 86.97, "beta": 99.3, "gamma": 113.12}, "sites": [["C", "2i", 0.1065, 0.309, 0.2943], ["C", "2i", 0.0761, 0.7354, 0.9034], ["C", "2i", 0.1384, 0.249, 0.1288], ["C", "2i", 0.1151, 0.6014, 0.5024], ["C", "2i", 0.1083, 0.6754, 0.7382], ["C", "2i", 0.2292, 0.2719, 0.2277], ["C", "2i", 0.1992, 0.6961, 0.8364], ["C", "2i", 0.2824, 0.2299, 0.7319], ["C", "2i", 0.3029, 0.8245, 0.1987], ["C", "2i", 0.3655, 0.2455, 0.8313], ["C", "2i", 0.3872, 0.8431, 0.2975], ["C", "2i", 0.4075, 0.1863, 0.6684], ["C", "2i", 0.4257, 0.779, 0.1337], ["H", "2i", 0.1793, 0.3294, 0.3712], ["H", "2i", 0.1227, 0.2519, 0.7035], ["H", "2i", 0.143, 0.8454, 0.1703], ["H", "2i", 0.2303, 0.219, 0.0753], ["H", "2i", 0.1913, 0.2246, 0.5462], ["H", "2i", 0.2046, 0.6461, 0.6865], ["H", "2i", 0.2586, 0.014, 0.5387], ["H", "2i", 0.2721, 0.2793, 0.8831], ["H", "2i", 0.2941, 0.8783, 0.349], ["H", "2i", 0.3961, 0.2612, 0.2532], ["H", "2i", 0.3643, 0.683, 0.8632], ["H", "2i", 0.4629, 0.2596, 0.5259], ["O", "2i", 0.0902, 0.7727, 0.4849], ["O", "2i", 0.3041, 0.5782, 0.5233], ["N", "2i", 0.1536, 0.7603, 0.0047], ["N", "2i", 0.3251, 0.1696, 0.5641], ["N", "2i", 0.3516, 0.7548, 0.0321]], "relaxed_in": "r²SCAN+rVV10", "starting_structure": "a measured one from the Crystallography Open Database"}, "values": {"sites": {"C1": {"Vzz_1e21_V_per_m2": 3.18, "asymmetry": 0.11}, "C2": {"Vzz_1e21_V_per_m2": -2.49, "asymmetry": 0.63}, "C3": {"Vzz_1e21_V_per_m2": 3.24, "asymmetry": 0.15}, "C4": {"Vzz_1e21_V_per_m2": 3.76, "asymmetry": 0.27}, "C5": {"Vzz_1e21_V_per_m2": 2.96, "asymmetry": 0.13}, "C6": {"Vzz_1e21_V_per_m2": 2.95, "asymmetry": 0.11}, "C7": {"Vzz_1e21_V_per_m2": 3.09, "asymmetry": 0.11}, "C8": {"Vzz_1e21_V_per_m2": 2.53, "asymmetry": 0.21}, "C9": {"Vzz_1e21_V_per_m2": 3.21, "asymmetry": 0.12}, "C10": {"Vzz_1e21_V_per_m2": 3.21, "asymmetry": 0.06}, "C11": {"Vzz_1e21_V_per_m2": 2.63, "asymmetry": 0.21}, "C12": {"Vzz_1e21_V_per_m2": -3.16, "asymmetry": 0.28}, "C13": {"Vzz_1e21_V_per_m2": -2.41, "asymmetry": 0.7}, "H1": {"Vzz_1e21_V_per_m2": 2.87, "asymmetry": 0.06, "isotope": "2H", "quadrupole_coupling_size_MHz": 0.198, "highest_NQR_line_MHz": 0.152}, "H2": {"Vzz_1e21_V_per_m2": 2.87, "asymmetry": 0.07, "isotope": "2H", "quadrupole_coupling_size_MHz": 0.198, "highest_NQR_line_MHz": 0.152}, "H3": {"Vzz_1e21_V_per_m2": 2.89, "asymmetry": 0.04, "isotope": "2H", "quadrupole_coupling_size_MHz": 0.2, "highest_NQR_line_MHz": 0.152}, "H4": {"Vzz_1e21_V_per_m2": 2.81, "asymmetry": 0.06, "isotope": "2H", "quadrupole_coupling_size_MHz": 0.194, "highest_NQR_line_MHz": 0.149}, "H5": {"Vzz_1e21_V_per_m2": 2.33, "asymmetry": 0.11, "isotope": "2H", "quadrupole_coupling_size_MHz": 0.161, "highest_NQR_line_MHz": 0.125}, "H6": {"Vzz_1e21_V_per_m2": 2.84, "asymmetry": 0.07, "isotope": "2H", "quadrupole_coupling_size_MHz": 0.196, "highest_NQR_line_MHz": 0.151}, "H7": {"Vzz_1e21_V_per_m2": 2.3, "asymmetry": 0.05, "isotope": "2H", "quadrupole_coupling_size_MHz": 0.159, "highest_NQR_line_MHz": 0.121}, "H8": {"Vzz_1e21_V_per_m2": 2.81, "asymmetry": 0.05, "isotope": "2H", "quadrupole_coupling_size_MHz": 0.194, "highest_NQR_line_MHz": 0.148}, "H9": {"Vzz_1e21_V_per_m2": 2.78, "asymmetry": 0.08, "isotope": "2H", "quadrupole_coupling_size_MHz": 0.192, "highest_NQR_line_MHz": 0.148}, "H10": {"Vzz_1e21_V_per_m2": 2.91, "asymmetry": 0.06, "isotope": "2H", "quadrupole_coupling_size_MHz": 0.201, "highest_NQR_line_MHz": 0.154}, "H11": {"Vzz_1e21_V_per_m2": 2.9, "asymmetry": 0.04, "isotope": "2H", "quadrupole_coupling_size_MHz": 0.2, "highest_NQR_line_MHz": 0.152}, "H12": {"Vzz_1e21_V_per_m2": 2.09, "asymmetry": 0.08, "isotope": "2H", "quadrupole_coupling_size_MHz": 0.144, "highest_NQR_line_MHz": 0.111}, "O1": {"Vzz_1e21_V_per_m2": -12.2, "asymmetry": 0.57, "isotope": "17O", "quadrupole_coupling_size_MHz": 7.55, "highest_NQR_line_MHz": 2.14}, "O2": {"Vzz_1e21_V_per_m2": -13.4, "asymmetry": 0.33, "isotope": "17O", "quadrupole_coupling_size_MHz": 8.28, "highest_NQR_line_MHz": 2.43}, "N1": {"Vzz_1e21_V_per_m2": -10.9, "asymmetry": 0.36, "Vzz_axis": "at 59° to its shortest bond (to N)", "isotope": "14N", "quadrupole_coupling_size_MHz": 5.36, "highest_NQR_line_MHz": 4.51}, "N2": {"Vzz_1e21_V_per_m2": 3.14, "asymmetry": 0.23, "Vzz_axis": "towards a neighbouring C", "isotope": "14N", "quadrupole_coupling_size_MHz": 1.55, "highest_NQR_line_MHz": 1.25}, "N3": {"Vzz_1e21_V_per_m2": -10.6, "asymmetry": 0.33, "Vzz_axis": "at 58° to its shortest bond (to N)", "isotope": "14N", "quadrupole_coupling_size_MHz": 5.24, "highest_NQR_line_MHz": 4.36}}}, "ground_state": {"method": "r²SCAN+rVV10", "program": "dft", "energy_above_hull_meV_per_atom": 229, "magnetic_order": "none"}, "notes_on_the_results": {"notes": ["By Löwdin's projections, N1's p orbital along the axis of Vzz holds 1.56 electrons, and the two across it 1.06 each on average; N2's p orbital along the axis of Vzz holds 1.26 electrons, and the two across it 1.43 each on average; N3's p orbital along the axis of Vzz holds 1.55 electrons, and the two across it 1.06 each on average. These counts move charge from anions to cations, so they compare only between sites with like neighbours, and to about 0.03 electron. In our tests such counts followed large changes of a gradient, but not always those of about 10%.", "The remaining notes are on the crystal's structure and ground state.", "Its volume ends 6% smaller than in the measured structure from which it began. The calculation leaves out thermal and zero-point expansion."]}, "run_times": {"this_property": ["r²SCAN+rVV10 single point with electric field gradients (60 atoms, 90 k-points): 30 s on 16 vCPUs (AMD EPYC).", "r²SCAN+rVV10 single point (60 atoms, 90 k-points): 36 s on 16 vCPUs (AMD EPYC).", "Together these used 18 vCPU-minutes."]}}